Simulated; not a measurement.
{"material": "amorphous HfSiO₄", "defect": "Co in place of Si", "method": "These results are calculated by density functional theory, in the hybrid HSE06 unless a key names another functional. The film is modelled by 6 periodic cells, with no surface, which were chosen from 8 for a low energy, a wide gap and few dangling bonds. First the learned potential PET-MAD-S 1.6 quenched them from the melt at about 70 K/ps, with springs to keep hot anions from pairing. r²SCAN then aged each by keeping whichever of over 100 local disturbances lowered it, and r²SCAN+rVV10 relaxed it to zero stress. Plain r²SCAN then relaxed its atoms once more. Each site is a random Si atom of a cell. The film only relaxes about the defect, and isn't melted or annealed with it, so an impurity that was there during growth may be bonded otherwise. Our plane-wave PAW DFT code relaxed each charge at fixed volume and spin, first in r²SCAN (500 eV) from distorted starts and from the neighbouring charges' structures, and then in HSE06 (450 eV) from the best of those, at Γ. Spin–orbit coupling and zero-point motion are left out. Charged cells have Kumagai and Oba's correction, and vertical levels that of Gake et al., both in our own code, with the film's dielectric constants from perturbation theory in r²SCAN, at Γ in one to three of its cells.", "known_error": "In our tests, mostly on vacancies, H and main-group guests in oxides and nitrides, a site's thermodynamic level in HSE06 moved by 0.05 eV in VASP at the same structures (root mean square), by 0.2 in a cell four times as large, and by 0.2 with 60% more starts, which moved a mean of six sites by 0.1. Most hardly moved, and a few by 1 eV or more. Those starts moved HSE06's vertical levels by 0.4 eV, and formation energies in both HSE06 and r²SCAN by 0.2, apart from two sites in Si₃N₄. Where we compared them, HSE06's gaps of such cells lay from about 1.5 eV under measured ones (SiO₂ and AlN) to about 1 over (Nb₂O₅), so whether a level near an edge is in a real film's gap isn't settled.", "check_against_measurements": "In HSE06, eleven vertical levels in amorphous oxides were 0.9 eV from measured absorption, photoemission and detrapping energies (root mean square), which misses our bar of 0.6, though an absorption also has the attraction that these leave out. The error in a change was 1.2 eV, against 2.1 for predicting none. HSE06's thermodynamic levels in two silicate glasses failed against redox potentials in melts: under 80% of pairs were in order, and changes were worse than predicting none. A melt compensates each charge and these cells don't, and the errors follow the defect's charge, by about 1 eV for each unit.", "definitions": "A level is the Fermi level at which two relaxed charges are equal in energy, whatever barrier lies between them. A vertical level keeps the atoms of its first charge, and has no attraction between electron and hole. Each method's edges are its own highest filled and lowest empty levels of the same cell with nothing added. They can be tail states, and they and the film's own traps can lie on the miscoordinated atoms that a fast quench leaves. U is the level at which a charge gains an electron less that at which it loses one. It is given only at sites where every carrier is on or beside the defect, and the spin on the Co changes in both steps with no bond between anions made or broken, so its mean needn't be the difference of the mean levels. A carrier counts as spread if under about half of it lies in a sphere of 15 atoms' volume. So small a cell can't hold a shallow, hydrogen-like state. A state with no unpaired electron is spin-restricted. Each method has its own state of each charge, which is the lowest that it found, except that one with a spread carrier has to be 0.7 eV lower to count, and one with a carrier trapped elsewhere 0.5 eV. Charges that weren't tried can be lower, as the film itself can trap further carriers. A bond is any contact within 0.45 Å of the covalent radii's sum that no third atom bridges at over 80°. Formation energies have the Fermi level at the method's own valence edge, and exchange atoms with fcc Co and Si. They leave out what the glass itself gained, where undoing the defect shows a gain. If the Co held all the change, its formal valence would be the charge plus 4. An atom's spin or share is that in its Voronoi cell.", "charges_tried": ["+1", "0", "−1", "−2", "−3"], "site": "1 of 6", "place_angstrom": [8.31, 8.41, 6.26], "bonds_of_the_Si_that_was_there_in_r2scan": "O at 1.61, O at 1.61, O at 1.63, O at 1.63 Å", "the_host_cells_atoms_by_number_of_bonds_in_r2scan": {"Hf": {"5": 2, "6": 12, "7": 2, "8": 2}, "O": {"2": 36, "3": 31, "4": 5}, "Si": {"4": 17, "5": 1}}, "structure_before_relaxing_made_from_the_r2scan_host": {"lattice_angstrom": [[11.572, 0.355, 0.356], [0.357, 11.033, -0.283], [0.352, -0.285, 11.253]], "positions_angstrom": {"Hf1": [3.25, 3.2, 6.67], "Hf2": [8.77, 5.44, 6.01], "Hf3": [0.59, 6.2, 6.61], "Hf4": [2.67, 8.62, 6.15], "Hf5": [2.84, 6.57, 9.41], "Hf6": [0.67, 9.71, -0.12], "Hf7": [3.5, 2.41, 3.36], "Hf8": [0.32, 1.63, 1.77], "Hf9": [6.57, 3.13, 6.55], "Hf10": [3.47, 0.75, 0.31], "Hf11": [0.49, 3.52, 4.79], "Hf12": [5.27, 6.72, 6.67], "Hf13": [10.59, 7.65, 10.1], "Hf14": [1.68, 0.74, 9.2], "Hf15": [11.48, 4.37, 10.07], "Hf16": [1.31, 0.48, 5.88], "Hf17": [6.05, 4.79, 9.26], "Hf18": [9.54, 1.51, 6.75], "O19": [0.95, 11.45, 3.17], "O20": [2.25, 2.2, 5.0], "O21": [1.36, 9.3, 1.7], "O22": [9.23, 7.22, 6.86], "O23": [10.44, 0.63, 1.52], "O24": [2.72, 4.37, 1.02], "O25": [3.57, 7.61, -0.39], "O26": [12.03, 2.6, 9.55], "O27": [6.79, 7.86, 6.3], "O28": [2.51, 6.87, 7.48], "O29": [1.27, 7.74, 10.05], "O30": [8.77, 8.81, 4.76], "O31": [7.35, 1.3, 6.93], "O32": [4.82, 6.25, 8.56], "O33": [0.79, 5.78, 1.98], "O34": [4.19, 7.6, 5.08], "O35": [7.98, 6.93, 1.69], "O36": [8.7, 7.55, 10.51], "O37": [-0.24, 2.93, 3.08], "O38": [8.14, 6.01, 4.29], "O39": [10.87, 5.4, 5.78], "O40": [4.35, 8.7, 7.47], "O41": [11.38, 2.32, 6.17], "O42": [5.96, 10.83, 7.88], "O43": [2.33, 1.64, 7.45], "O44": [4.88, 3.63, 7.69], "O45": [1.59, -0.82, 7.57], "O46": [10.54, 9.04, 8.75], "O47": [7.94, 2.31, 10.97], "O48": [0.63, 8.27, 6.69], "O49": [7.37, 4.51, 2.29], "O50": [1.61, 0.21, 11.35], "O51": [9.88, 5.38, 2.55], "O52": [4.13, 5.16, 5.46], "O53": [1.75, 9.58, 4.54], "O54": [8.53, -0.8, 2.84], "O55": [9.13, 0.39, 5.13], "O56": [3.86, 10.68, 9.33], "O57": [8.26, 9.83, 7.06], "O58": [7.31, 3.33, 8.68], "O59": [2.26, 4.65, 9.83], "O60": [8.8, 3.46, 6.42], "O61": [4.78, 4.02, 10.45], "O62": [3.35, 6.24, 2.9], "O63": [3.01, 2.12, 10.37], "O64": [1.59, 4.37, 6.51], "O65": [11.44, 6.11, 8.83], "O66": [4.05, 9.95, 0.64], "O67": [9.31, 1.62, 8.73], "O68": [11.15, 5.99, 11.46], "O69": [11.04, 9.53, 3.81], "O70": [12.18, 10.65, 9.55], "O71": [4.76, 1.98, 5.74], "O72": [7.08, 1.96, 2.25], "O73": [11.33, 11.1, 6.94], "O74": [7.05, 5.64, 10.69], "O75": [2.15, 4.15, 3.54], "O76": [9.59, 4.01, 9.84], "O77": [5.38, 1.24, 0.36], "O78": [3.33, -0.32, 5.83], "O79": [6.33, 10.63, 5.29], "O80": [10.3, 9.41, 0.4], "O81": [6.86, 3.3, 4.59], "O82": [6.02, 8.14, 0.68], "O83": [4.99, 3.48, 2.77], "O84": [5.7, 8.91, 9.7], "O85": [4.37, 0.65, 3.6], "O86": [2.46, 1.77, 1.84], "O87": [7.9, 0.17, 0.53], "O88": [1.85, 6.72, 5.0], "O89": [11.48, 3.96, 0.87], "O90": [6.81, 5.27, 6.91], "Si91": [6.59, 3.31, 3.01], "Si92": [7.07, 10.86, 6.71], "Si93": [3.26, 3.67, 10.72], "Si94": [2.26, 5.2, 2.3], "Si95": [9.12, -0.37, 1.41], "Si96": [0.91, 9.81, 3.16], "Si97": [11.12, 5.43, 1.56], "Si98": [4.96, 9.76, 8.54], "Si99": [9.52, 10.05, 4.04], "Si100": [4.74, 8.7, -0.11], "Si101": [7.26, 7.19, 0.26], "Si102": [11.75, 9.94, 8.05], "Si103": [6.94, 1.49, 0.7], "Si104": [8.58, 2.77, 9.56], "Si105": [3.35, 6.29, 4.53], "Si106": [4.61, 0.39, 5.17], "Si107": [8.31, 5.74, 2.7], "Co108": [8.31, 8.41, 6.26]}}, "gap_in_hse06_ev": 5.88, "gap_in_r2scan_ev": 4.72, "levels": [{"charges": "+1/0", "above_valence_edge_in_hse06_ev": 1.28, "below_conduction_edge_in_hse06_ev": 4.6, "above_valence_edge_in_r2scan_ev": 0.06}, {"charges": "0/−1", "above_valence_edge_in_hse06_ev": 1.51, "below_conduction_edge_in_hse06_ev": 4.37, "above_valence_edge_in_r2scan_ev": 1.35}, {"charges": "−1/−2", "above_valence_edge_in_hse06_ev": 3.17, "below_conduction_edge_in_hse06_ev": 2.71, "above_valence_edge_in_r2scan_ev": 2.73}, {"charges": "−2/−3", "above_valence_edge_in_hse06_ev": 5.89, "below_conduction_edge_in_hse06_ev": -0.01, "above_valence_edge_in_r2scan_ev": 4.82, "notes_on_hse06": ["Here it lies above the conduction edge, so charge −3 is at best metastable."]}], "vertical_levels": [{"from_charge": "+1", "to_charge": "0", "above_valence_edge_in_hse06_ev": 3.06, "below_conduction_edge_in_hse06_ev": 2.82}, {"from_charge": "0", "to_charge": "−1", "above_valence_edge_in_hse06_ev": 2.84, "below_conduction_edge_in_hse06_ev": 3.04}, {"from_charge": "−1", "to_charge": "0", "above_valence_edge_in_hse06_ev": 0.35, "below_conduction_edge_in_hse06_ev": 5.53}, {"from_charge": "−1", "to_charge": "−2", "above_valence_edge_in_hse06_ev": 4.57, "below_conduction_edge_in_hse06_ev": 1.31}, {"from_charge": "−2", "to_charge": "−1", "above_valence_edge_in_hse06_ev": 1.94, "below_conduction_edge_in_hse06_ev": 3.94}, {"from_charge": "−3", "to_charge": "−2", "above_valence_edge_in_hse06_ev": 4.15, "below_conduction_edge_in_hse06_ev": 1.73}], "u_by_charge_in_hse06_ev": {"−1": 1.66, "−2": 2.72}, "states_in_hse06": [{"charge": "+1", "unpaired_electrons": 2, "carriers": "on or beside the defect", "lowest_of_the_charges_tried_at_fermi_levels": "below 1.28 eV", "formation_energy_in_r2scan_ev": 6.61, "correction_included_in_hse06_ev": 0.31, "bonds_of_the_added_Co": "O at 1.76, O at 1.77, O at 1.83, O at 1.96 Å", "new_bonds_between_anions": ["O30–O57 at 1.44 Å"], "atoms_with_most_spin": [{"atom": "Co108", "spin": 1.88}], "other_minima": [{"uncorrected_energy_over_this_in_hse06_ev": 0.76, "unpaired_electrons": 2}, {"uncorrected_energy_over_this_in_hse06_ev": 0.78, "unpaired_electrons": 4}, {"uncorrected_energy_over_this_in_hse06_ev": 1.11, "unpaired_electrons": 4}, {"uncorrected_energy_over_this_in_hse06_ev": 1.16, "unpaired_electrons": 4}, {"uncorrected_energy_over_this_in_hse06_ev": 1.22, "unpaired_electrons": 2}], "unpaired_electrons_tried_in_either_method": [0, 2, 4], "starts": {"HSE06": 6, "r²SCAN": 20}, "largest_force_ev_per_angstrom": 0.03, "relaxed_positions_of_atoms_that_moved_over_0.15_angstrom": {"Hf2": [8.77, 5.54, 6.11], "Hf3": [0.45, 6.1, 6.73], "Hf4": [2.65, 8.44, 6.23], "Hf5": [2.9, 6.46, 9.52], "Hf7": [3.49, 2.82, 3.31], "Hf12": [5.67, 7.11, 6.87], "Hf15": [11.4, 4.24, 10.16], "O19": [1.07, 11.32, 3.27], "O22": [9.72, 6.93, 7.3], "O25": [3.43, 7.94, -0.46], "O26": [12.02, 2.46, 9.75], "O27": [7.36, 7.95, 7.03], "O28": [2.48, 6.86, 7.66], "O29": [1.17, 7.58, 10.12], "O30": [8.64, 9.37, 5.06], "O31": [7.37, 1.36, 6.68], "O32": [4.97, 6.51, 8.58], "O33": [0.77, 6.0, 1.7], "O34": [4.3, 7.13, 5.32], "O37": [-0.43, 2.69, 3.19], "O38": [8.11, 6.2, 4.39], "O40": [4.49, 8.87, 7.35], "O42": [6.34, 10.68, 7.79], "O44": [4.78, 3.84, 7.63], "O46": [10.31, 9.1, 8.61], "O49": [7.59, 4.48, 2.43], "O50": [1.74, 0.08, 11.3], "O51": [9.94, 5.6, 2.74], "O52": [3.76, 4.5, 4.98], "O53": [1.79, 9.34, 4.58], "O55": [9.32, 0.73, 4.9], "O56": [4.05, 10.88, 9.21], "O57": [8.57, 10.03, 6.34], "O58": [7.13, 3.25, 8.69], "O59": [1.89, 4.64, 10.02], "O61": [4.28, 4.7, 10.2], "O62": [3.22, 6.26, 2.98], "O63": [3.12, 2.23, 10.4], "O64": [1.46, 4.31, 6.6], "O65": [11.45, 6.01, 8.97], "O66": [4.21, 10.09, 0.67], "O67": [9.15, 1.56, 8.64], "O68": [10.85, 5.92, 11.47], "O70": [12.18, 10.49, 9.51], "O71": [4.78, 1.91, 6.02], "O75": [1.76, 4.22, 3.35], "O76": [9.53, 3.96, 9.65], "O78": [3.27, -0.25, 5.61], "O79": [6.22, 10.63, 5.1], "O81": [6.66, 3.34, 4.59], "O83": [5.08, 3.61, 2.52], "O85": [4.42, 1.09, 3.6], "O88": [1.89, 6.61, 5.19], "O89": [11.37, 4.0, 1.0], "Si92": [7.09, 10.92, 6.4], "Si93": [3.08, 3.78, 10.76], "Si94": [2.12, 5.34, 2.23], "Si96": [0.95, 9.67, 3.23], "Si98": [5.11, 9.88, 8.49], "Si99": [9.61, 10.3, 4.02], "Si105": [3.3, 6.02, 4.61], "Si106": [4.55, 0.54, 5.09], "Si107": [8.34, 5.83, 2.82], "Co108": [8.97, 8.5, 7.51]}}, {"charge": "0", "unpaired_electrons": 3, "carriers": "on or beside the defect", "lowest_of_the_charges_tried_at_fermi_levels": "above 1.28 eV and below 1.51 eV", "formation_energy_in_r2scan_ev": 6.67, "bonds_of_the_added_Co": "O at 1.77, O at 1.78, O at 1.80, O at 1.84, O at 2.01 Å", "atoms_with_most_spin": [{"atom": "Co108", "spin": 2.4}, {"atom": "O30", "spin": 0.31, "from_the_added_atom_angstrom": 1.8, "bonds": "Si at 1.64, Co at 1.78 Å"}, {"atom": "O27", "spin": 0.14, "from_the_added_atom_angstrom": 1.8, "bonds": "Co at 1.84, Hf at 1.89 Å"}], "other_minima": [{"uncorrected_energy_over_this_in_hse06_ev": 0.34, "unpaired_electrons": 5}, {"uncorrected_energy_over_this_in_hse06_ev": 0.27, "unpaired_electrons": 3}, {"uncorrected_energy_over_this_in_hse06_ev": 0.54, "unpaired_electrons": 1}], "unpaired_electrons_tried_in_either_method": [1, 3, 5], "starts": {"HSE06": 6, "r²SCAN": 22}, "largest_force_ev_per_angstrom": 0.029, "relaxed_positions_of_atoms_that_moved_over_0.15_angstrom": {"Hf3": [0.43, 6.11, 6.66], "Hf4": [2.68, 8.43, 6.22], "Hf7": [3.52, 2.74, 3.38], "Hf8": [0.36, 1.49, 1.9], "Hf10": [3.49, 0.9, 0.35], "Hf12": [5.74, 7.21, 6.87], "Hf15": [11.37, 4.31, 10.15], "Hf17": [5.96, 4.91, 9.16], "O19": [1.13, 11.31, 3.26], "O21": [1.5, 9.23, 1.67], "O22": [9.7, 7.01, 7.09], "O23": [10.52, 0.45, 1.63], "O25": [3.43, 7.97, -0.48], "O26": [11.98, 2.52, 9.73], "O27": [7.33, 8.22, 7.05], "O28": [2.48, 6.85, 7.64], "O29": [1.17, 7.62, 10.06], "O30": [9.23, 8.8, 5.16], "O31": [7.32, 1.45, 6.69], "O32": [5.0, 6.57, 8.56], "O33": [0.76, 6.01, 1.77], "O34": [4.34, 7.12, 5.33], "O37": [-0.44, 2.68, 3.14], "O38": [8.05, 6.16, 4.34], "O40": [4.47, 8.9, 7.37], "O42": [6.1, 10.94, 7.86], "O44": [4.79, 3.89, 7.61], "O46": [10.33, 9.06, 8.49], "O49": [7.54, 4.51, 2.34], "O51": [9.91, 5.63, 2.69], "O52": [3.76, 4.48, 5.0], "O53": [1.9, 9.35, 4.54], "O54": [8.62, -1.07, 2.92], "O55": [9.28, 0.4, 4.99], "O56": [3.91, 10.85, 9.28], "O57": [8.59, 10.39, 7.02], "O58": [7.14, 3.32, 8.7], "O59": [1.88, 4.68, 9.96], "O61": [4.26, 4.73, 10.16], "O63": [3.1, 2.26, 10.37], "O64": [1.44, 4.3, 6.59], "O66": [4.17, 10.12, 0.68], "O68": [10.89, 6.03, 11.44], "O69": [11.2, 9.44, 3.75], "O70": [12.15, 10.49, 9.51], "O71": [4.78, 1.96, 6.01], "O75": [1.79, 4.15, 3.34], "O78": [3.32, -0.25, 5.69], "O81": [6.65, 3.42, 4.56], "O83": [5.04, 3.59, 2.51], "O84": [5.73, 9.1, 9.68], "O85": [4.48, 1.02, 3.66], "O87": [7.92, 0.13, 0.7], "O88": [1.92, 6.6, 5.17], "O89": [11.36, 4.08, 0.95], "O90": [6.87, 5.44, 6.97], "Si92": [7.13, 10.97, 6.62], "Si93": [3.05, 3.82, 10.72], "Si94": [2.12, 5.3, 2.25], "Si95": [9.15, -0.5, 1.51], "Si96": [1.09, 9.66, 3.16], "Si97": [11.02, 5.57, 1.55], "Si98": [5.03, 9.94, 8.52], "Si99": [9.71, 9.96, 4.1], "Si100": [4.73, 8.87, -0.15], "Si105": [3.34, 6.01, 4.61], "Co108": [9.11, 8.7, 6.93]}}, {"charge": "−1", "unpaired_electrons": 4, "carriers": "on or beside the defect", "lowest_of_the_charges_tried_at_fermi_levels": "above 1.51 eV and below 3.17 eV", "formation_energy_in_r2scan_ev": 8.01, "correction_included_in_hse06_ev": 0.04, "bonds_of_the_added_Co": "O at 1.80, O at 1.89, O at 1.90, O at 1.93, O at 2.22 Å", "atoms_with_most_spin": [{"atom": "Co108", "spin": 3.2}, {"atom": "O30", "spin": 0.3, "from_the_added_atom_angstrom": 1.8, "bonds": "Si at 1.61, Co at 1.80 Å"}, {"atom": "O27", "spin": 0.14, "from_the_added_atom_angstrom": 1.9, "bonds": "Hf at 1.86, Co at 1.90 Å"}, {"atom": "O57", "spin": 0.11, "from_the_added_atom_angstrom": 1.9, "bonds": "Si at 1.60, Co at 1.89, Hf at 2.33 Å"}], "other_minima": [{"uncorrected_energy_over_this_in_hse06_ev": 0.06, "unpaired_electrons": 4}, {"uncorrected_energy_over_this_in_hse06_ev": 0.13, "unpaired_electrons": 2}], "unpaired_electrons_tried_in_either_method": [0, 2, 4], "starts": {"HSE06": 3, "r²SCAN": 26}, "largest_force_ev_per_angstrom": 0.044, "relaxed_positions_of_atoms_that_moved_over_0.15_angstrom": {"Hf3": [0.36, 6.08, 6.64], "Hf4": [2.66, 8.41, 6.22], "Hf7": [3.53, 2.71, 3.41], "Hf8": [0.38, 1.5, 1.87], "Hf9": [6.49, 3.27, 6.48], "Hf10": [3.52, 0.89, 0.35], "Hf11": [0.38, 3.37, 4.76], "Hf12": [5.72, 7.2, 6.85], "Hf17": [5.98, 4.92, 9.15], "Hf18": [9.44, 1.38, 6.7], "O19": [1.15, 11.31, 3.24], "O21": [1.54, 9.22, 1.67], "O22": [9.77, 6.88, 7.11], "O23": [10.55, 0.47, 1.59], "O25": [3.44, 7.97, -0.48], "O26": [12.01, 2.51, 9.76], "O27": [7.26, 8.24, 6.98], "O28": [2.5, 6.84, 7.63], "O29": [1.2, 7.6, 10.07], "O30": [9.18, 8.8, 5.03], "O31": [7.27, 1.48, 6.67], "O32": [5.01, 6.58, 8.58], "O33": [0.74, 5.97, 1.81], "O34": [4.31, 7.12, 5.3], "O37": [-0.45, 2.65, 3.13], "O38": [8.03, 6.13, 4.34], "O39": [10.87, 5.32, 5.56], "O40": [4.45, 8.89, 7.38], "O42": [6.1, 10.94, 7.85], "O44": [4.77, 3.88, 7.62], "O46": [10.41, 9.02, 8.58], "O51": [9.88, 5.56, 2.68], "O52": [3.75, 4.48, 5.01], "O53": [1.86, 9.34, 4.55], "O54": [8.6, -1.02, 2.85], "O55": [9.3, 0.4, 4.93], "O56": [3.93, 10.84, 9.29], "O57": [8.63, 10.49, 7.0], "O58": [7.15, 3.33, 8.69], "O59": [1.91, 4.66, 9.94], "O61": [4.29, 4.72, 10.18], "O62": [3.22, 6.19, 2.99], "O63": [3.13, 2.25, 10.37], "O64": [1.41, 4.27, 6.58], "O66": [4.21, 10.12, 0.68], "O68": [10.91, 5.99, 11.45], "O69": [11.18, 9.45, 3.67], "O70": [12.2, 10.5, 9.53], "O71": [4.74, 1.98, 5.96], "O75": [1.79, 4.1, 3.34], "O78": [3.31, -0.26, 5.69], "O81": [6.63, 3.42, 4.53], "O83": [5.02, 3.55, 2.5], "O84": [5.75, 9.09, 9.67], "O85": [4.47, 0.97, 3.65], "O88": [1.89, 6.58, 5.17], "O89": [11.39, 4.04, 0.96], "O90": [6.86, 5.43, 6.97], "Si92": [7.15, 10.98, 6.63], "Si93": [3.08, 3.81, 10.71], "Si94": [2.11, 5.26, 2.26], "Si96": [1.09, 9.66, 3.14], "Si98": [5.04, 9.93, 8.5], "Si99": [9.69, 9.96, 4.04], "Si100": [4.75, 8.86, -0.16], "Si105": [3.31, 6.0, 4.62], "Co108": [9.1, 8.67, 6.82]}}, {"charge": "−2", "unpaired_electrons": 3, "carriers": "on or beside the defect", "lowest_of_the_charges_tried_at_fermi_levels": "above 3.17 eV", "formation_energy_in_r2scan_ev": 10.74, "correction_included_in_hse06_ev": 0.45, "bonds_of_the_added_Co": "O at 1.92, O at 1.94, O at 1.95, O at 2.21, O at 2.33 Å", "atoms_with_most_spin": [{"atom": "Co108", "spin": 2.72}], "unpaired_electrons_tried_in_either_method": [1, 3], "starts": {"HSE06": 2, "r²SCAN": 22}, "largest_force_ev_per_angstrom": 0.016, "relaxed_positions_of_atoms_that_moved_over_0.15_angstrom": {"Hf3": [0.35, 6.1, 6.66], "Hf4": [2.62, 8.44, 6.22], "Hf7": [3.56, 2.67, 3.48], "Hf8": [0.39, 1.56, 1.89], "Hf10": [3.52, 0.93, 0.38], "Hf11": [0.39, 3.36, 4.79], "Hf12": [5.75, 7.38, 6.81], "Hf17": [6.01, 5.01, 9.03], "Hf18": [9.37, 1.29, 6.71], "O19": [1.11, 11.34, 3.24], "O21": [1.53, 9.26, 1.69], "O22": [9.79, 6.85, 7.12], "O23": [10.56, 0.54, 1.56], "O24": [2.8, 4.54, 1.0], "O25": [3.48, 7.95, -0.47], "O26": [12.03, 2.56, 9.78], "O27": [7.01, 8.82, 6.87], "O28": [2.43, 6.87, 7.63], "O30": [8.94, 8.83, 4.88], "O31": [7.2, 1.31, 6.63], "O32": [4.95, 6.64, 8.47], "O33": [0.76, 5.95, 1.87], "O34": [4.31, 7.14, 5.34], "O37": [-0.46, 2.7, 3.14], "O38": [8.0, 6.1, 4.34], "O39": [10.87, 5.31, 5.58], "O40": [4.37, 8.93, 7.41], "O41": [11.29, 2.19, 6.18], "O42": [6.04, 10.99, 7.82], "O44": [4.85, 3.85, 7.56], "O51": [9.87, 5.57, 2.69], "O52": [3.75, 4.49, 5.03], "O53": [1.77, 9.37, 4.56], "O55": [9.34, 0.4, 4.9], "O56": [3.92, 10.87, 9.32], "O57": [8.73, 10.51, 7.03], "O59": [1.93, 4.69, 9.95], "O60": [8.65, 3.52, 6.34], "O61": [4.31, 4.76, 10.08], "O62": [3.25, 6.19, 3.02], "O63": [3.17, 2.29, 10.39], "O64": [1.43, 4.28, 6.6], "O66": [4.2, 10.13, 0.67], "O67": [9.25, 1.75, 8.66], "O68": [10.95, 6.0, 11.5], "O69": [11.11, 9.45, 3.61], "O75": [1.84, 4.07, 3.33], "O78": [3.27, -0.29, 5.69], "O81": [6.64, 3.36, 4.52], "O83": [5.03, 3.51, 2.51], "O84": [5.74, 9.11, 9.66], "O85": [4.4, 0.87, 3.6], "O88": [1.89, 6.59, 5.17], "O89": [11.41, 4.05, 1.0], "O90": [6.95, 5.7, 7.05], "Si92": [7.14, 10.61, 6.63], "Si93": [3.13, 3.86, 10.7], "Si96": [1.01, 9.69, 3.15], "Si98": [5.02, 9.98, 8.51], "Si100": [4.76, 8.89, -0.17], "Si105": [3.31, 6.01, 4.64], "Co108": [9.21, 8.67, 6.8]}}, {"charge": "−3", "unpaired_electrons": 2, "carriers": "on or beside the defect", "formation_energy_in_r2scan_ev": 15.56, "correction_included_in_hse06_ev": 1.08, "bonds_of_the_added_Co": "O at 1.94, O at 1.96, O at 1.96, O at 2.09 Å", "atoms_with_most_spin": [{"atom": "Co108", "spin": 2.32}, {"atom": "Hf2", "spin": -0.14, "from_the_added_atom_angstrom": 2.9, "bonds": "O at 1.98, O at 2.01, O at 2.05, O at 2.13, O at 2.20 Å"}, {"atom": "Hf12", "spin": -0.14, "from_the_added_atom_angstrom": 3.1, "bonds": "O at 1.93, O at 2.00, O at 2.08, O at 2.12, O at 2.26 Å"}], "other_minima": [{"uncorrected_energy_over_this_in_hse06_ev": 0.18, "unpaired_electrons": 4, "carriers": "some trapped elsewhere in the film"}], "unpaired_electrons_tried_in_either_method": [0, 2, 4], "starts": {"HSE06": 2, "r²SCAN": 26}, "largest_force_ev_per_angstrom": 0.016, "relaxed_positions_of_atoms_that_moved_over_0.15_angstrom": {"Hf2": [8.79, 5.61, 6.03], "Hf3": [0.34, 6.13, 6.66], "Hf4": [2.65, 8.46, 6.26], "Hf7": [3.58, 2.68, 3.55], "Hf8": [0.41, 1.56, 1.9], "Hf10": [3.54, 0.94, 0.42], "Hf11": [0.34, 3.38, 4.8], "Hf12": [5.83, 7.35, 6.79], "Hf17": [5.99, 4.97, 9.03], "Hf18": [9.34, 1.25, 6.7], "O19": [1.08, 11.33, 3.25], "O21": [1.51, 9.25, 1.72], "O22": [9.83, 6.91, 7.17], "O23": [10.57, 0.55, 1.53], "O24": [2.79, 4.55, 1.02], "O25": [3.49, 8.02, -0.51], "O26": [12.06, 2.56, 9.79], "O27": [6.86, 8.96, 6.96], "O28": [2.48, 6.86, 7.63], "O31": [7.19, 1.39, 6.67], "O32": [5.02, 6.65, 8.48], "O33": [0.75, 5.95, 1.9], "O34": [4.34, 7.16, 5.35], "O37": [-0.46, 2.71, 3.13], "O38": [7.96, 6.04, 4.29], "O39": [10.85, 5.36, 5.57], "O40": [4.35, 8.94, 7.44], "O41": [11.25, 2.19, 6.18], "O42": [5.98, 11.11, 7.82], "O44": [4.81, 3.78, 7.61], "O51": [9.86, 5.54, 2.67], "O52": [3.76, 4.52, 5.05], "O53": [1.75, 9.38, 4.59], "O55": [9.31, 0.39, 4.88], "O56": [3.93, 10.86, 9.36], "O57": [8.69, 10.48, 6.93], "O59": [1.94, 4.7, 9.95], "O60": [8.63, 3.59, 6.34], "O61": [4.31, 4.79, 10.12], "O62": [3.25, 6.2, 3.03], "O63": [3.19, 2.31, 10.43], "O64": [1.4, 4.29, 6.59], "O66": [4.25, 10.15, 0.69], "O68": [10.97, 5.99, 11.5], "O69": [11.08, 9.44, 3.65], "O71": [4.62, 2.05, 5.69], "O75": [1.84, 4.08, 3.37], "O78": [3.26, -0.28, 5.68], "O81": [6.65, 3.33, 4.48], "O83": [5.02, 3.48, 2.49], "O84": [5.79, 9.16, 9.66], "O85": [4.37, 0.84, 3.55], "O86": [2.5, 1.89, 1.96], "O87": [8.04, 0.22, 0.46], "O88": [1.9, 6.62, 5.19], "O89": [11.44, 4.04, 1.0], "O90": [6.83, 5.49, 7.01], "Si92": [7.1, 10.73, 6.64], "Si93": [3.13, 3.87, 10.72], "Si98": [5.03, 10.0, 8.5], "Si100": [4.79, 8.92, -0.19], "Si105": [3.32, 6.03, 4.66], "Co108": [8.72, 8.41, 6.64]}}]}